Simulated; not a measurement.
{"formula": "Rb3Ta2AsS11", "space_group": "Cc", "property": "the gap and the moments in a hybrid functional", "method": {"name": "a hybrid functional, starting from the crystal as relaxed in r²SCAN+rVV10", "program": "dft", "settings": {"hybrid": "r2SCANh"}, "run_in": "r²SCANh", "as_run": ["The DFT code calculated the crystal as relaxed in r²SCAN+rVV10, with no atom moved, in r²SCANh, which has 10% exact exchange at every range, with the rest of exchange and correlation from r²SCAN."], "in_general": "Bands and any moments are made self-consistent in the hybrid from the ground state's magnetic order, with atoms held and without spin–orbit coupling. The less a crystal screens, the more exact exchange it needs. In our tests against 125 nonmagnetic solids' measured gaps, HSE06 was mostly nearer where PBE0 gave under 5 eV, which averaged 0.5 too wide. PBE0 was nearer above. Beyond 6.5 eV both fell short. The DFT code gives the levels and the moments, and our own scripts find the band edges among them."}, "notes": ["The DFT code calculated the crystal as relaxed in r²SCAN+rVV10, with no atom moved, in r²SCANh, which has 10% exact exchange at every range, with the rest of exchange and correlation from r²SCAN."], "values": {"band_gap_by_r²SCANh_in_eV": 2.73}, "structure": {"cell": {"a": 14.492, "b": 12.793, "c": 9.602, "beta": 99.45}, "sites": [["Rb", "4a", 0, 0.0655, 0], ["Rb", "4a", 0.1175, 0.4188, 0.7573], ["Rb", "4a", 0.2478, 0.0782, 0.6701], ["Ta", "4a", 0.1998, 0.2303, 0.2773], ["Ta", "4a", 0.3851, 0.2928, 0.091], ["As", "4a", 0.4656, 0.1568, 0.8296], ["S", "4a", 0.0317, 0.1672, 0.681], ["S", "4a", 0.0959, 0.3047, 0.074], ["S", "4a", 0.1177, 0.3424, 0.4293], ["S", "4a", 0.1328, 0.0826, 0.3308], ["S", "4a", 0.202, 0.2085, 0.0217], ["S", "4a", 0.2986, 0.4566, 0.0359], ["S", "4a", 0.3052, 0.4057, 0.2415], ["S", "4a", 0.332, 0.2509, 0.473], ["S", "4a", 0.3658, 0.1673, 0.3024], ["S", "4a", 0.3997, 0.3151, 0.8379], ["S", "4a", 0.4012, 0.1032, 0.0196]], "relaxed_in": "r²SCAN+rVV10", "starting_structure": "a measured one from the Crystallography Open Database"}, "notes_on_the_results": {"notes": ["Band gap (r²SCANh): 2.73 eV, indirect, from Γ to a point near k = (0.85, 0, −0.58). The least direct gap is 2.80 eV, at a point near k = (0.71, 0.02, 0.39). r²SCAN+rVV10's own gap is 2.10 eV, and its least direct gap is 2.18 eV. Here k is in the reciprocal axes of the conventional cell."]}, "run_times": {"this_calculation": ["r²SCANh single point with band energies (34 atoms, 12 k-points, bands at 5 k-points): 90 s on 32 vCPUs (Intel Xeon)."]}}